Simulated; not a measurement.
{"formula": "Bi2WO4(TeO3)2", "space_group": "C2/c", "property": "point defect", "of": {"defect": "W vacancy"}, "method": {"name": "DD-RSH-CAM supercell at one k-point, with the atoms held where r²SCAN+rVV10 left them after a search in PBEsol, and corrected for its size", "program": "VASP 6.6.1, with our DFT code for the band gap and the permittivities, and pydefect 0.10.1 for the correction"}, "notes": ["Charges from +4 to −6 were calculated, in a supercell of 90 atoms whose images lie 10.4 Å apart. There, at one mean-value k-point, away from Γ, VASP relaxed 86 defect structures with PBEsol, and then, with r²SCAN+rVV10, the best at each charge that the defect held. A relaxation stops, often at its first step in the second functional, once it is predicted to gain under 4 meV more in the first or 8 meV in the second, and that gain is counted. One that runs out of steps may have up to 50 meV left. The size correction (after Kumagai and Oba) uses a static permittivity of 17 to 32 by axis.", "Each charge's spin was chosen at a k-point that splits degenerate levels, and in PBEsol unless another came close there, so a higher one may be the true one. Only the nearest neighbours are listed, so longer bonds may be left out.", "The remaining notes are on the crystal's structure and ground state.", "Without spin–orbit coupling, a wide gap in r²SCAN+rVV10 of an oxide of Bi is typically within about 10% of the measured edge of absorption.", "With spin–orbit coupling a gap in r²SCAN+rVV10 is usually too narrow, so it needn't be nearer the real one than the gap without."], "caution": "Some of these results are doubtful; see the notes after them.", "values": {"host_band_gap_eV": 4.59, "stable_charges": null, "transition_levels": [{"charges": "+3/0", "above_valence_band_eV": null, "below_conduction_band_eV": null}, {"charges": "0/-3", "above_valence_band_eV": 2.2, "below_conduction_band_eV": 2.38}, {"charges": "-3/-6", "above_valence_band_eV": 2.38, "below_conduction_band_eV": 2.21}]}, "structure": {"cell": {"a": 12.478, "b": 5.584, "c": 12.224, "beta": 91.19}, "sites": [["Bi", "8f", 0.0921, 0.2443, 0.0463], ["W", "4e", 0, 0.8142, 0.25], ["Te", "8f", 0.1928, 0.2682, 0.3581], ["O", "8f", 0.0021, 0.0961, 0.8998], ["O", "8f", 0.0761, 0.3942, 0.4383], ["O", "8f", 0.1101, 0.3849, 0.7409], ["O", "8f", 0.1156, 0.1096, 0.2453], ["O", "8f", 0.2186, -0.0024, 0.4499]], "relaxed_in": "r²SCAN+rVV10", "starting_structure": "a calculated one from the Materials Project"}, "ground_state": {"method": "r²SCAN+rVV10", "program": "our DFT code", "energy_above_hull_meV_per_atom": 0, "magnetic_order": "none"}, "notes_on_the_results": {"notes": ["VASP then ran DD-RSH-CAM on eleven of the defect's structures and on the perfect cell, with the atoms held. Those are the states that were stable in r²SCAN or might become so, and the hybrid hasn't tested any other charge. The valence-band top is the perfect cell's highest level, moved by r²SCAN's step from its k-point to the true top, and the gap of 4.6 eV is DD-RSH-CAM's by our DFT code. These values leave out spin–orbit coupling, which narrows the ground state's gap by 0.27 eV. DD-RSH-CAM's share of exact exchange falls from 100% at short range to 19% at long range, which is the inverse of the crystal's electronic permittivity, and is half way between at 0.4 Å. Where a band edge is made of d levels whose shell isn't full, DD-RSH-CAM's gap can be far too wide: by 1 to 3 eV in the monoxides from MnO to NiO (Liu et al., 2020, J. Phys.: Condens. Matter 32, 015502). In our tests it is 0.7 eV too wide in TiO₂, whose shell is empty, and in LiCoO₂, whose cobalt has no moment, it is 6.5 eV where HSE06 gives 4.2.", "The study in r²SCAN has these doubts. The closed shell at a charge of +2 came out unstable beside a stable open one, from whose structure it wasn't started. So a lower form or spin of it may have been missed, and its energy and levels aren't settled. The hybrid ran only on its structures, so a level beside a charge of +2 isn't settled here either.", "As the Fermi level rises through the gap, the defect's charge seems to go from +3 to 0, then −3, then −6. (+3/0) isn't settled, and came out 1.64 eV above the valence-band top and 2.94 eV below the conduction-band bottom. It takes more than one electron at once (negative U), and there the charge +2 lies 1.42 eV higher and +1 lies 0.18 eV higher. (0/−3) lies 2.20 eV above the valence-band top and 2.38 eV below the conduction-band bottom. It takes more than one electron at once (negative U), and there the charge −1 lies 0.47 eV higher and −2 lies 0.09 eV higher. (−3/−6) lies 2.38 eV above the valence-band top and 2.21 eV below the conduction-band bottom. It takes more than one electron at once (negative U), and there the charge −4 lies 0.12 eV higher and −5 lies 0.25 eV higher.", "Counting from the valence-band top, the study from r²SCAN+rVV10's energies, in HSE06's gap of 3.9 eV, has (+3/+1) at 1.12 eV; (+1/−2) at 1.34 eV; (−2/−6) at 1.81 eV. That puts (+3/+1) 2.78 eV, (+1/−2) 2.57 eV and (−2/−6) 2.09 eV below HSE06's conduction-band bottom. Not all of that study's levels are settled.", "At a charge of −6, one O atom nearby moves 1.1 Å away from the site, and then has 2 Te at 2.06 to 2.19 Å and 1 Bi at 2.38 Å, while one other O atom moves 1.1 Å away from the site. At a charge of −3, with one unpaired electron and 95% of the atoms' spin on two O, one O atom nearby moves 1.2 Å, and then has 1 O at 1.33 Å, while one other O atom moves 1.1 Å away from the site. At a charge of 0, with two unpaired electrons and 95% of the atoms' spin on four O, one O atom nearby moves 1.3 Å, and then has 1 O at 1.31 Å, while one other O atom moves 1.2 Å, and 4 atoms have between them formed 2 O–O bonds of 1.31 Å. At a charge of +3, with one unpaired electron and 92% of the atoms' spin on two O, one O atom nearby moves 2.7 Å, into the empty site, and then has 1 Te at 1.85 Å and 1 Bi at 2.29 Å, while 2 other O atoms move 1.7 to 2.5 Å, and 3 atoms have between them formed 2 O–O bonds of 1.30 to 1.42 Å.", "At a charge of +1, DD-RSH-CAM leaves a force of 3.7 eV/Å, net of any in the perfect cell, on an atom of a localised state that misses being stable by 0.18 eV, so that state might gain up to some tenths of an eV by relaxing.", "At a charge of +4 at least one starting structure didn't settle, or rearranged the whole cell, and is left out. At a charge of −4 or above, the vacancy's holes can bond the anions around it in many ways. So further starting structures brought those anions together, or moved one towards the empty site. The most promising new structures, if any, were also relaxed in r²SCAN+rVV10, and count where it finds them clearly lower. A still lower one isn't ruled out. At a charge of −6 the correction for the cell's size is 2.7 eV. It takes the charge as a point, and hasn't been tested here at so high a charge, so what rests on that state is less sure than usual.", "The remaining notes are on the crystal's structure and ground state.", "The ground state's band edges weren't searched for again with spin–orbit coupling, so its gap with that may be too wide."], "on_the_method": {"known_error": "This sort of defect wasn't checked systematically, but donors' levels deeper than 0.1 eV were 0.4 eV from measured ones on average, and anion vacancies' 0.2 eV."}}, "run_times": {"this_property": ["Our DFT code, r²SCAN DFPT permittivity and Born charges with their ground state (30 atoms, 24 k-points, further k-points of its own for the field's response): 24 s on 16 vCPUs (AMD EPYC).", "Our DFT code, RPA@r²SCAN dielectric matrix at one q-point with its ground state (30 atoms, 3 k-points, 1,776 empty bands, 150 eV screening cutoff): 1.8 min on 16 vCPUs (Intel Xeon).", "Our DFT code, DD-RSH-CAM single point (30 atoms, 24 k-points): 4.0 min on 16 vCPUs (Intel Xeon).", "Our DFT code, DD-RSH-CAM's screened stand-in single point with band energies (30 atoms, 24 k-points, bands at 1 k-point): 4.6 min on 16 vCPUs (Intel Xeon).", "Our DFT code, r²SCAN single point (30 atoms, 24 k-points): 17 s on 4 vCPUs (AMD EPYC).", "Our DFT code, r²SCAN single point (30 atoms, 108 k-points): 17 s on 16 vCPUs (AMD EPYC).", "Our DFT code, r²SCAN single point with band energies, 2 runs (30 atoms, 24 k-points): 10 s (bands at 44 k-points) and 10 s (bands at 12 k-points) on 16 vCPUs (AMD EPYC).", "Our DFT code, HSE06 single point with band energies (30 atoms, 24 k-points, bands at 1 k-point): 2.9 min on 16 vCPUs (AMD EPYC).", "Our DFT code, r²SCAN single point with band energies (30 atoms, 60 k-points, bands at 4 k-points): 19 s on 16 vCPUs (Intel Xeon).", "Our DFT code, r²SCAN DFPT Γ-point phonons, permittivity and Born charges with their ground state (30 atoms, 24 k-points, further k-points of its own for the field's response): 1.8 min on 16 vCPUs (Intel Xeon).", "pydefect, finite-size charge corrections, 109 runs: 2 to 4 s each on 4 vCPUs, summing to 4.6 min.", "Its runs, timed or not, include those on the perfect crystal, and the semilocal search for the defect's structures."]}}